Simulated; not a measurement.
{"formula": "Mn3Ga2Al", "space_group": "Cmmm", "property": "orbital make-up of the electronic states", "method": {"name": "r²SCAN, with Löwdin's projections of the states", "program": "our DFT code", "known_error": "In our tests on 61 crystals, our DFT code and VASP agreed within 0.05 eV on a centre and 1 point on a share nine times in ten, but another choice of orbitals often changes a share by 10 to 60% of itself, and typically moves a centre by 0.1 eV, or by 0.3 for an early metal's d and 0.7 for a metal's p."}, "notes": ["Our DFT code projects the states on free atoms' orbitals, made orthogonal by Löwdin's method, and our own script averages over energy, so counts and shares are approximate.", "A shell's centre is the mean energy of the middle 80% of its filled states, over all its element's atoms, and its marks are the means around their 10% and 90% points. Its count includes its share of the bonds, so a formally empty shell has one too.", "Energies are from the Fermi level, and states are counted down to −12 eV, or −17 for Ga 4s, Ga 4p and Al 3p. A shell may have gaps between its marks, so its centre is a mean and needn't be a level. Weight in a distant band can pull a mark far out, and the centre too.", "Densities of states are of both spins, and are converged to about 5%, except beside narrow peaks and in dips. Those at the Fermi level are averaged over about 0.1 eV, so beside a steep edge they take in its tail.", "The rest of the states lies in shells that aren't named, such as most elements' outer s, or in no orbital, as between the atoms. Most metals' empty p shells aren't projected on, so their neighbours' counts and shares take in part of that weight.", "The remaining notes are on the crystal's structure and ground state.", "r²SCAN can give a metal moments that are too large, or that the real one lacks, and can choose the wrong order.", "r²SCAN's large moments on Mn made several metals' volumes over 5% too large in our tests."], "caution": "The crystal's structure or ground state is in some doubt; see the notes after the results.", "values": {"filled_shells": {"Mn 3d": {"electrons_per_atom": 5.8, "centre_eV": -2.48, "lower_mark_eV": -4.3, "upper_mark_eV": -0.7}, "Ga 4s": {"electrons_per_atom": 1.1, "centre_eV": -7.25, "lower_mark_eV": -10.0, "upper_mark_eV": -3.0}, "Ga 4p": {"electrons_per_atom": 2.6, "centre_eV": -3.76, "lower_mark_eV": -8.0, "upper_mark_eV": -0.8}, "Al 3p": {"electrons_per_atom": 2.4, "centre_eV": -3.85, "lower_mark_eV": -8.4, "upper_mark_eV": -0.8}}, "states_at_the_fermi_level_per_eV_per_atom": 0.34, "mean_states_per_eV_per_atom_in_ranges_from_the_fermi_level": {"−1.5 to 0 eV": 0.63, "−0.3 to 0 eV": 0.36, "0 to 0.3 eV": 0.37, "0 to 1.5 eV": 0.38}, "shares_at_the_fermi_level_percent": {"Mn 3d": 61, "Ga 4p": 20, "Al 3p": 10, "Ga 4s": 1, "the rest": 8}, "states_at_the_fermi_level_per_eV_per_atom_of_its_element": {"Mn 3d": 0.41, "Ga 4s": 0.007, "Ga 4p": 0.2, "Al 3p": 0.21}}, "structure": {"cell": {"a": 3.924, "b": 11.778, "c": 3.641}, "sites": [["Mn", "2a", 0, 0, 0], ["Mn", "4i", 0, 0.3328, 0], ["Ga", "4j", 0, 0.1646, 0.5], ["Al", "2c", 0.5, 0, 0.5]], "relaxed_in": "r²SCAN", "starting_structure": "a calculated one from the Alexandria database"}, "ground_state": {"method": "r²SCAN", "program": "our DFT code", "energy_above_hull_meV_per_atom": 0, "magnetic_order": "antiferromagnetic"}, "notes_on_the_results": {"notes": ["Within 1.5 eV of the Fermi level the density of states, per eV and atom and averaged over about 0.1 eV, is highest (0.97) at −0.60 eV. Within 1.5 eV of the Fermi level it is lowest (0.28) at +1.10 eV.", "The remaining notes are on the crystal's structure and ground state.", "Against the structure on which the magnetic orders were first compared, the lowest one's relaxation strains the crystal by up to 3.3%."]}, "run_times": {"this_property": ["Our DFT code, r²SCAN single point with density of states (12 atoms, 500 k-points, 2,916-point k-mesh for the density of states, spin-polarised): 47 s on 16 vCPUs (AMD EPYC)."]}}